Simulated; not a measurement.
{"series": "The antiphase boundary on (1 1 0) in zinc-blende AlAs, by biaxial strain", "what_changes": "the biaxial strain", "about": "These values are gathered from the members' own records, and the series may have further members that aren't given here. A pair of members is compared in the methods that have both. The methods disagree on it if two put it in opposite orders, each by more than any stated margin, and it's otherwise too close to tell if one is within that margin. Signs are counted likewise. A percentage is null where the mean size is within the margin. Agreement between methods doesn't show that they're right.", "quantities": [{"quantity": "the fault's energy, in mJ/m²", "methods_and_checks": [{"for": ["−2% of biaxial strain", "+2% of biaxial strain"], "about": "r²SCAN relaxed a member in the DFT code, with plane waves and PAW, and any other functional is a single point on that structure, scaled to its own volume but for HSE06 and TASK. The strain lies in the fault's plane, and the crystal is free along the normal. Boundaries of this sort haven't been checked against measurements. The effect of strain or of carriers hasn't been checked against measurements."}, {"for": ["none"], "about": "r²SCAN relaxed a member in the DFT code, with plane waves and PAW, and any other functional is a single point on that structure, scaled to its own volume but for HSE06 and TASK. Boundaries of this sort haven't been checked against measurements."}], "members": [{"member": "−2% of biaxial strain", "r2SCAN": 1042.0, "HSE06": 986.0, "PBEsol": 906.0, "LDA": 942.0}, {"member": "none", "r2SCAN": 978.0, "HSE06": 927.0, "PBEsol": 852.0, "LDA": 886.0}, {"member": "+2% of biaxial strain", "r2SCAN": 912.0, "HSE06": 866.0, "PBEsol": 795.0, "LDA": 827.0}], "agreement": {"margin": 2.0, "all methods": {"on_each_member's_sign": {"agree": 3, "disagree": 0}, "on_each_pair's_order": {"agree": 3, "disagree": 0}}, "HSE06 against r2SCAN": {"on_each_member's_sign": {"agree": 3, "disagree": 0}, "on_each_pair's_order": {"agree": 3, "disagree": 0}, "mean_difference": -51.0, "mean_absolute_difference_as_percent_of_the_mean_size": 5.2, "mean_absolute_difference_in_changes_between_members_as_percent_of_their_mean_size": 7.7}, "PBEsol against r2SCAN": {"on_each_member's_sign": {"agree": 3, "disagree": 0}, "on_each_pair's_order": {"agree": 3, "disagree": 0}, "mean_difference": -126.0, "mean_absolute_difference_as_percent_of_the_mean_size": 12.9, "mean_absolute_difference_in_changes_between_members_as_percent_of_their_mean_size": 14.6}, "LDA against r2SCAN": {"on_each_member's_sign": {"agree": 3, "disagree": 0}, "on_each_pair's_order": {"agree": 3, "disagree": 0}, "mean_difference": -92.3, "mean_absolute_difference_as_percent_of_the_mean_size": 9.4, "mean_absolute_difference_in_changes_between_members_as_percent_of_their_mean_size": 11.5}}}, {"quantity": "the narrowing of the gap in the repeated cell, in eV", "methods_and_checks": [{"for": ["−2% of biaxial strain", "+2% of biaxial strain"], "about": "Repeating the fault confines an edge that it doesn't bind, which lessens a narrowing or makes it negative. A lone fault has no such part. r²SCAN relaxed a member in the DFT code, with plane waves and PAW, and any other functional is a single point on that structure, scaled to its own volume but for HSE06 and TASK. Against 12 measured falls of an exciton's energy at stacking faults, HSE06's narrowing had a median error of 23% (0.03 eV). It was within 15% for six of seven faults in 4H-SiC and 78% too large for the (4,1) fault, and 31 to 52% too small in GaN, ZnO and GaAs. Other boundaries' levels weren't checked. Cells half as long again moved five narrowings by 0.02 eV (14%) on average, and more than doubled 3C-SiC's, which is polar. The effect of strain or of carriers hasn't been checked against measurements."}, {"for": ["none"], "about": "Repeating the fault confines an edge that it doesn't bind, which lessens a narrowing or makes it negative. A lone fault has no such part. r²SCAN relaxed a member in the DFT code, with plane waves and PAW, and any other functional is a single point on that structure, scaled to its own volume but for HSE06 and TASK. Against 12 measured falls of an exciton's energy at stacking faults, HSE06's narrowing had a median error of 23% (0.03 eV). It was within 15% for six of seven faults in 4H-SiC and 78% too large for the (4,1) fault, and 31 to 52% too small in GaN, ZnO and GaAs. Other boundaries' levels weren't checked. Cells half as long again moved five narrowings by 0.02 eV (14%) on average, and more than doubled 3C-SiC's, which is polar."}], "members": [{"member": "−2% of biaxial strain", "HSE06": 0.314, "r2SCAN": 0.353, "TASK": 0.526}, {"member": "none", "HSE06": 0.559, "r2SCAN": 0.582, "TASK": 0.763}, {"member": "+2% of biaxial strain", "HSE06": 0.494, "r2SCAN": 0.512, "TASK": 0.683}], "agreement": {"margin": 0.01, "all methods": {"on_each_member's_sign": {"agree": 3, "disagree": 0}, "on_each_pair's_order": {"agree": 3, "disagree": 0}}, "r2SCAN against HSE06": {"on_each_member's_sign": {"agree": 3, "disagree": 0}, "on_each_pair's_order": {"agree": 3, "disagree": 0}, "mean_difference": 0.0267, "mean_absolute_difference_as_percent_of_the_mean_size": 5.9, "mean_absolute_difference_in_changes_between_members_as_percent_of_their_mean_size": 8.6}, "TASK against HSE06": {"on_each_member's_sign": {"agree": 3, "disagree": 0}, "on_each_pair's_order": {"agree": 3, "disagree": 0}, "mean_difference": 0.202, "mean_absolute_difference_as_percent_of_the_mean_size": 44.3, "mean_absolute_difference_in_changes_between_members_as_percent_of_their_mean_size": 9.4}}}]}